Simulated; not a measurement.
{"formula": "AlNbO4", "space_group": "C2/m", "property": "Seebeck coefficient against doping and temperature", "of": {"carriers": "electrons"}, "method": {"name": "Boltzmann equation at a constant relaxation time, on r²SCAN's bands with spin–orbit coupling", "program": "The DFT code and BoltzTraP2 26.3.1", "known_error": "In our only tests with gaps over 1 eV in r²SCAN, on three oxides and TiCoSb, whose gaps reach 2.2 eV, it fell short of all 14 measured coefficients, typically by a third."}, "notes": ["BoltzTraP2 interpolated the bands from 330 k-points that symmetry leaves distinct, and misses further points near the edges by about 1 meV.", "Each mass is that of one parabolic band with as many electrons and the same conductivity or Seebeck coefficient.", "While one sign of carrier conducts, the coefficient depends on how the relaxation time changes with energy, and not on its length. The second set of values has scattering in proportion to the density of states, which in doped crystals missed measurements by more, nearly always falling short, and sometimes had the wrong sign.", "Doping only moves the Fermi level in the static crystal's bands, which is crude at 10²¹ per cm³. Phonon drag and polarons are left out, and whether the crystal can be so doped or so heated isn't calculated.", "The remaining notes are on the crystal's structure and ground state.", "In a wide-gap oxide of Ti, V, Nb, Ta, Mo or W, the gap in r²SCAN is typically 0 to 15% below the measured edge of absorption, by our tests."], "caution": "Some of these results are doubtful; see the notes after them.", "structure": {"cell": {"a": 12.135, "b": 3.766, "c": 6.482, "beta": 107.76}, "sites": [["Al", "4i", 0.2021, 0, 0.3235], ["Nb", "4i", 0.1047, 0, 0.7369], ["O", "4i", 0.0572, 0, 0.3624], ["O", "4i", 0.1409, 0, 0.0265], ["O", "4i", 0.2631, 0, 0.6417], ["O", "4i", 0.3576, 0, 0.2965]], "relaxed_in": "r²SCAN", "starting_structure": "a calculated one from the Materials Project"}, "values": {"net_doping_per_cm3": [1e+18, 1e+19, 1e+20, 1e+21], "seebeck_coefficient_microvolt_per_K": {"300 K": [-638, -440, -245, -71], "600 K": [-714, -515, -318, -134], "900 K": [-765, -566, -369, -181]}, "seebeck_coefficient_with_scattering_by_density_of_states_microvolt_per_K": {"300 K": [-605, -408, -218, -55], "600 K": [-682, -483, -286, -98], "900 K": [-725, -527, -329, -138]}, "seebeck_coefficient_by_axis_microvolt_per_K": {"best conducting": {"300 K": [-642, -444, -248, -76], "600 K": [-722, -523, -326, -144], "900 K": [-774, -576, -379, -191]}, "second": {"300 K": [-629, -431, -235, -55], "600 K": [-686, -488, -289, -91], "900 K": [-721, -522, -324, -127]}, "third": {"300 K": [-576, -378, -179, -40], "600 K": [-676, -479, -286, -169], "900 K": [-817, -619, -427, -281]}}, "conductivity_over_relaxation_time_1e18_per_ohm_m_s": {"300 K": [0.018, 0.18, 1.8, 16], "600 K": [0.016, 0.16, 1.6, 14], "900 K": [0.014, 0.14, 1.4, 12]}, "conductivity_over_relaxation_time_by_axis_1e18_per_ohm_m_s": {"best conducting": {"300 K": [0.041, 0.41, 4.0, 38], "600 K": [0.038, 0.38, 3.8, 35], "900 K": [0.033, 0.33, 3.3, 31]}, "second": {"300 K": [0.014, 0.14, 1.3, 11], "600 K": [0.011, 0.11, 1.0, 8.1], "900 K": [0.0077, 0.076, 0.75, 5.9]}, "third": {"300 K": [0.00044, 0.0044, 0.039, 0.14], "600 K": [0.00025, 0.0025, 0.023, 0.16], "900 K": [0.00021, 0.0021, 0.021, 0.2]}}, "fermi_level_above_the_conduction_band_bottom_eV": {"300 K": [-0.13, -0.07, -0.01, 0.11], "600 K": [-0.31, -0.19, -0.07, 0.09], "900 K": [-0.52, -0.34, -0.16, 0.04]}, "conductivity_mass_in_electron_masses": {"300 K": [1.5, 1.5, 1.6, 1.7], "600 K": [1.7, 1.7, 1.8, 1.9], "900 K": [2.0, 2.0, 2.1, 2.3]}, "seebeck_mass_in_electron_masses": {"300 K": [3.1, 3.1, 3.0, 2.5], "600 K": [2.8, 2.7, 2.7, 2.6], "900 K": [2.7, 2.7, 2.7, 2.7]}, "highest_power_factor_over_relaxation_time_1e10_W_per_m_K2_s": {"300 K": 13, "600 K": 27, "900 K": 40}, "doping_at_that_power_factor_per_cm3": {"300 K": 3e+20, "600 K": 7e+20, "900 K": 1e+21}, "seebeck_coefficient_at_that_power_factor_microvolt_per_K": {"300 K": -164, "600 K": -162, "900 K": -181}, "gap_of_these_bands_eV": 4.04}, "ground_state": {"method": "r²SCAN", "program": "dft", "energy_above_hull_meV_per_atom": 0, "magnetic_order": "none"}, "notes_on_the_results": {"notes": ["The bands have a gap of 4.04 eV, against a gap of 4.04 eV without spin–orbit coupling.", "Within 0.3 eV of their bottom, the conduction bands have minima at the zone-boundary point k = (0, 0, 0.5) (one valley), at a point near k = (0.97, 0.38, −0.43) (2 valleys, 0.26 eV higher) and at a point near k = (0.01, 0.38, −0.5) (2 valleys, 0.26 eV higher). Here k is in the reciprocal axes of the conventional cell. Valleys with a barrier of under 15 meV between them count as one.", "The values without an axis are for grains of all orientations side by side. In so low a symmetry the axes are the conductivity's principal ones, which are found anew at each doping and temperature. It can conduct under 5% as well along the third as it does at best, so the coefficient there is of little use.", "The highest power factor is sought among the dopings of 10¹⁷ to 10²¹ per cm³ that give the coefficient the carriers' own sign, and leave the Fermi level within 0.5 eV of the gap. At 900 K it is still rising at one of those limits."]}, "run_times": {"this_property": ["r²SCAN+SOC single point with band energies, 2 runs (12 atoms, 72 k-points): 20 s (bands at 86 k-points) and 1.8 min (bands at 284 k-points) on 16 vCPUs (AMD EPYC).", "BoltzTraP2, band interpolation and Boltzmann transport (12 atoms, 12 bands, 330 irreducible k-points): 5 s on 4 vCPUs (Intel Xeon).", "BoltzTraP2, band interpolation and search for valleys (12 atoms, 12 bands, 330 irreducible k-points): 2 s on 4 vCPUs (Intel Xeon).", "Together these used 35 vCPU-minutes."]}}